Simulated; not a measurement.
{"formula": "TlBeCl3", "space_group": "C2/m", "property": "electric field gradients and quadrupole couplings", "method": {"name": "r²SCAN+rVV10", "program": "dft", "known_error": "In our tests on 74 crystals, 83 quadrupole couplings of various elements lay typically 10% from the measured ones, and within 25% four times in five, though small ones can be far off."}, "notes": ["The gradients are for atoms at rest. Vzz is the tensor's principal value of largest size. A coupling is the size of eQVzz/h, for the isotope's tabulated quadrupole moment Q (Stone, IAEA, INDC(NDS)-0833, 2021). A site's number counts its element's sites in the structure's order.", "Spin–orbit coupling is left out, which can move the gradients at and beside Tl. In our tests it moved some heavy elements' by next to nothing, and Bi's in Bi₂Se₃ by over half.", "We haven't compared a gradient at Tl with measurement, so the known error doesn't cover it.", "The remaining notes are on the crystal's structure and ground state.", "Without spin–orbit coupling, the gap in r²SCAN+rVV10 of a halide of Tl or Pb is typically about 10% too narrow.", "With spin–orbit coupling a gap in r²SCAN+rVV10 is usually too narrow, so it needn't be nearer the real one than the gap without."], "caution": "Some of these results are doubtful; see the notes after them.", "structure": {"cell": {"a": 10.615, "b": 8.752, "c": 5.171, "beta": 91.94}, "sites": [["Tl", "4i", 0.1729, 0, 0.7498], ["Be", "4g", 0, 0.3441, 0], ["Cl", "4i", 0.3979, 0, 0.2103], ["Cl", "8j", 0.113, 0.2191, 0.2271]], "relaxed_in": "r²SCAN+rVV10", "starting_structure": "a calculated one from the Open Quantum Materials Database"}, "values": {"sites": {"Tl": {"Vzz_1e21_V_per_m2": 4.03, "asymmetry": 0.58}, "Be": {"Vzz_1e21_V_per_m2": -0.23, "asymmetry": 0.91, "isotope": "9Be", "quadrupole_coupling_size_MHz": 0.295, "highest_NQR_line_MHz": 0.167}, "Cl1": {"Vzz_1e21_V_per_m2": -8.63, "asymmetry": 0.06, "Vzz_axis": "at 90° to its shortest bond (to Be)", "isotope": "35Cl", "quadrupole_coupling_size_MHz": 17.1, "highest_NQR_line_MHz": 8.53}, "Cl2": {"Vzz_1e21_V_per_m2": 7.98, "asymmetry": 0.22, "Vzz_axis": "towards a neighbouring Be", "isotope": "35Cl", "quadrupole_coupling_size_MHz": 15.8, "highest_NQR_line_MHz": 7.94}}}, "ground_state": {"method": "r²SCAN+rVV10", "program": "dft", "energy_above_hull_meV_per_atom": 0, "magnetic_order": "none"}, "notes_on_the_results": {"notes": ["By Löwdin's projections, Cl1's p orbital along the axis of Vzz holds 1.87 electrons, and the two across it 1.71 each on average; Cl2's p orbital along the axis of Vzz holds 1.69 electrons, and the two across it 1.85 each on average. These counts move charge from anions to cations, so they compare only between sites with like neighbours, and to about 0.03 electron. In our tests an imbalance of under 0.2 electron followed the gradient poorly.", "Where the asymmetry is near 1, Vzz's sign and axis say little."]}, "run_times": {"this_property": ["r²SCAN+rVV10 single point with electric field gradients (10 atoms, 180 k-points): 10 s on 16 vCPUs (AMD EPYC).", "r²SCAN+rVV10 single point (10 atoms, 180 k-points): 7 s on 16 vCPUs (Intel Xeon).", "Together these used 4.5 vCPU-minutes."]}}